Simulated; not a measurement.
{"formula": "MoSe2", "space_group": "P6_3/mmc", "property": "a dopant's or impurity's charge states, levels and formation energy", "of": {"defect": "Bi on Se's site"}, "series": ["Guests on Se's site in MoSe2 (P6_3/mmc)", "Bi on Se's site in different crystals"], "results": {"r²SCAN+rVV10": {"method": {"name": "r²SCAN+rVV10 supercell at one k-point, searched from several starting structures in PBEsol, corrected for its size, and set against HSE06's band edges, with the energies of the states that are stable or nearly so from a larger supercell of 114 atoms at four k-points", "program": "VASP 6.6.1 for the supercells and the alignment of the band edges, and our DFT code for the host's permittivities, gap in HSE06 and competing phases, with our own scripts for the search, the relaxations and the size correction", "known_error": "As it's run here, 23 levels of single acceptors were 0.20 eV from measured ones on average, or 48% of their mean depth, and mostly too deep. It gave no value for 1 more, which may be the harder ones. The tests of the method as it's run here weren't blind: the calculation, and our rules for which values count, were refined after results on those cases had been seen, though nothing was fitted to them. With earlier builds and no larger supercell, a blind test missed our pass mark on 15 acceptors, whose depths were 0.20 eV from measured ones on average (75% of the mean depth), and mostly too large. Formation energies were checked only for 8 interstitial 3d metals in Si, and were 0.43 eV (16%) from measured ones on average, and mostly too low.", "formation_energies": "They are VASP's, all lowered by 0.01 eV, which is our DFT code's difference from it on single points at a charge of −1, each with its own elements. That is because VASP's PAW files here are lighter."}, "values": {"host_band_gap_in_HSE06_eV": 1.39, "stable_charges": [0, -1], "transition_levels": [{"charges": "0/-1", "above_valence_band_eV": 0.27, "below_conduction_band_eV": 1.12}], "formation_energy_with_fermi_level_at_valence_band_top_eV": {"+1": 1.45, "0": 1.24, "-1": 1.51}, "formation_energy_with_fermi_level_in_mid_gap_eV": 0.81, "growth_for_these_energies": {"favours_the_defect": "most", "chemical_potentials_from_elements_at_0_K_eV": {"Bi": 0.0, "Se": -1.13}, "in_equilibrium_with": ["elemental Bi", "elemental Mo"]}, "unpaired_electrons": {"0": 1, "-1": 0}, "capture_of_a_carrier": {"check_of_the_relaxation_energy": {"method": "r²SCAN+rVV10 in VASP, on its own structures, corrected for each cell's size", "in_the_first_supercell_at_one_k_point_eV": 0.06, "in_114_atoms_with_four_k_points_eV": 0.09}, "charge_before": 0, "captures": "electron", "zero_phonon_line_eV": 1.12, "relaxation_energy_eV": 0.06, "mean_phonon_energy_meV": null, "huang_rhys_factor": null, "classical_barrier_to_nonradiative_capture_eV": null, "emission_peak_if_radiative_eV": 1.07, "emission_width_at_300_K_eV": 0.13}}, "bader_charges": {"method": "Bader's partition of r²SCAN+rVV10's density in our DFT code, on VASP's structures and spins, in units of e. They are usually much smaller than formal charges.", "by_the_cell's_charge": {"0": {"guest": 0.28, "atom_that_it_replaces": -0.53, "nearest_neighbours": [{"element": "Mo", "count": 3, "mean_charge": 0.92, "in_the_perfect_crystal": 1.07}, {"element": "Se", "count": 9, "mean_charge": -0.57, "in_the_perfect_crystal": -0.53}]}, "−1": {"guest": 0.14, "atom_that_it_replaces": -0.53, "nearest_neighbours": [{"element": "Mo", "count": 3, "mean_charge": 0.9, "in_the_perfect_crystal": 1.07}, {"element": "Se", "count": 6, "mean_charge": -0.6, "in_the_perfect_crystal": -0.53}]}}}, "second_code": {"method": "Our DFT code repeated the stable states in r²SCAN+rVV10 as single points on VASP's structures and spins, with its own PAW files and its own energies of the elements. It then searched each for a lower electronic state, with the spin free and the atoms held. The structures, the band edges, any change in a larger supercell and any hydrogen-like estimate are taken from the first calculation, so those aren't checked.", "levels_above_valence_band": {"(0/−1)": {"VASP_eV": 0.27, "dft_eV": 0.28, "difference_as_percent_of_the_gap": 0.3}}, "formation_energy_from_the_elements_in_mid_gap": {"VASP_eV": 1.95, "dft_eV": 1.94, "difference_as_percent": -0.4}, "search_by_charge": {"0": "It found no state more than 0.05 eV lower.", "−1": "It found no state more than 0.05 eV lower."}}, "g0w0": {"method": "Our DFT code ran G₀W₀ from r²SCAN, without spin–orbit coupling, on the host's own cell, with a k-mesh of 5×5×2, and on the defect's closed shells, with the supercell's 54 sites and one k-point. A closed shell's quasiparticle gives the level with the atoms held, and our own code corrects that for the cell's size, taking its charge as a point. It also adds the change that treating the layers as dielectric slabs makes to r²SCAN+rVV10's level in that cell. VASP's energy of the relaxation that follows is added where an electron leaves, and subtracted where one arrives. A level that takes several electrons at once is the mean of its steps. These levels weren't converged in the cell's size or checked against measurements, and a d or f level can depend strongly on the functional from which G₀W₀ starts.", "host's_gap_eV": 1.3, "levels": {"(0/−1)": {"r²SCAN+rVV10's_level_as_percent_of_HSE06's_gap": 19, "G₀W₀'s_level_above_its_valence_band_eV": 0.22, "as_percent_of_its_gap": 17, "steps": [{"from_charge": -1, "to_charge": 0, "G₀W₀'s_level_with_the_atoms_held_eV": 0.16, "r²SCAN+rVV10's_relaxation_energy_eV": 0.06}]}}}}, "HSE06": {"method": {"name": "HSE06 supercell at one k-point, with the atoms relaxed from where r²SCAN+rVV10 left them after a search in PBEsol, and corrected for its size, with r²SCAN+rVV10's changes of energy in a larger supercell of 114 atoms at four k-points", "program": "Our DFT code, after the semilocal runs in VASP 6.6.1, with our own scripts for the search, the relaxations and the size correction", "known_error": "As it's run here, 22 levels of single acceptors were 0.12 eV from measured ones on average, or 29% of their mean depth. It gave no value for 2 more, which may be the harder ones. The tests of the method as it's run here weren't blind: the calculation, and our rules for which values count, were refined after results on those cases had been seen, though nothing was fitted to them."}, "values": {"host_band_gap_eV": 1.41, "stable_charges": [0, -1], "transition_levels": [{"charges": "0/-1", "above_valence_band_eV": 0.15, "below_conduction_band_eV": 1.26}]}}, "DD-RSH-CAM": {"method": {"name": "DD-RSH-CAM supercell at one k-point, with the atoms relaxed from where r²SCAN+rVV10 left them after a search in PBEsol, and corrected for its size, with r²SCAN+rVV10's changes of energy in a larger supercell of 114 atoms at four k-points", "program": "Our DFT code, after the semilocal runs in VASP 6.6.1, with our own scripts for the search, the relaxations and the size correction", "known_error": "As it's run here, 20 levels of single acceptors were 0.53 eV from measured ones on average, or 122% of their mean depth, and mostly too deep. We count that as a miss. It gave no value for 4 more, which may be the harder ones. The tests of the method as it's run here weren't blind: the calculation, and our rules for which values count, were refined after results on those cases had been seen, though nothing was fitted to them."}, "values": {"host_band_gap_eV": 1.38, "stable_charges": [0, -1], "transition_levels": [{"charges": "0/-1", "above_valence_band_eV": 0.18, "below_conduction_band_eV": 1.21}], "capture_of_a_carrier": {"check_of_the_relaxation_energy": {"method": "r²SCAN+rVV10 in VASP, on its own structures, corrected for each cell's size", "in_the_first_supercell_at_one_k_point_eV": 0.06, "in_114_atoms_with_four_k_points_eV": 0.09}, "charge_before": 0, "captures": "electron", "zero_phonon_line_eV": 1.21, "relaxation_energy_eV": 0.08, "mean_phonon_energy_meV": null, "huang_rhys_factor": null, "classical_barrier_to_nonradiative_capture_eV": null, "emission_peak_if_radiative_eV": 1.12, "emission_width_at_300_K_eV": 0.15}}}}, "agreement": "The functionals r²SCAN+rVV10, HSE06 and DD-RSH-CAM agree that this defect can turn negative (an acceptor level), and that it is stable at a charge of 0 and −1. A level counts here however deep it is, and needn't dope the crystal. The one level that can be compared is (0/−1): r²SCAN+rVV10, HSE06 and DD-RSH-CAM put it 19%, 11% and 13% of the way up their gaps, and differ by 8% of the gap. These results aren't independent: the hybrids start from r²SCAN+rVV10's structures and spins, or from each other's, and try no other charge, and r²SCAN+rVV10 takes HSE06's band edges.", "formation_energy_from_the_elements_in_mid_gap": {"about": "The guest comes from its element at 0 K, and any atom that it replaces returns to its own, so no compound limits their chemical potentials. The Fermi level is in the middle of HSE06's gap, and each method has its own lowest charge there. The elements have r²SCAN's structures and magnetic orders in each method, but for weak moments and moves worth under 0.05 eV, and any change that r²SCAN found in a larger supercell is added in each. Unless it's noted otherwise, the r²SCAN and rev-vdW-DF2 values are VASP's, shifted by our DFT code's difference from it on single points in r²SCAN. The HSE06 value comes from the same code and supercells as its levels, with no dispersion forces. The rev-vdW-DF2 value comes from single points in VASP on r²SCAN's structures and spins, at each charge within 0.5 eV of the lowest in r²SCAN. HSE06's and rev-vdW-DF2's formation energies haven't been checked against measurements.", "r²SCAN+rVV10": {"program": "VASP, shifted towards our DFT code", "charge": -1, "energy_eV": 1.94}, "HSE06": {"program": "our DFT code", "charge": -1, "energy_eV": 1.85, "by_charge_with_fermi_level_at_valence_band_top_eV": {"0": 2.41, "−1": 2.56}}, "rev-vdW-DF2": {"program": "VASP, shifted towards our DFT code", "charge": -1, "energy_eV": 1.85}, "agreement": {"on_the_sign": "they agree", "spread_eV": 0.09, "spread_as_percent_of_the_mean_size": 5}}, "explaining_quantities": {"about": "These are for the first supercell, and the charges that came out stable, except those whose energy is only an estimate. Each functional relaxes from the last one's structure, and stops once it's predicted to gain under 8 meV more (16 in r²SCAN, after its first step), so distances may be a few hundredths of an Å off its own minimum, or still the last one's. One k-point can split bonds that should be equal, by as much as 6% for a soft centre in a narrow gap, and so a splitting of that size doesn't show a real distortion. A guest's move off its site may be false too. Orbitals are Kohn–Sham ones at the supercell's one k-point, which misses the band edges, and count from that functional's own valence-band top with no correction for the cell's charge, so they aren't transition levels. The nearest atoms needn't all be bonded.", "host_band_edges_on_r²SCAN+rVV10's_structure_with_the_mean_potentials_aligned": {"r²SCAN+rVV10": {"valence_band_top_eV": 0.0, "conduction_band_bottom_eV": 0.98}, "HSE06": {"valence_band_top_eV": -0.24, "conduction_band_bottom_eV": 1.15}}, "host_static_permittivity_in_r²SCAN_principal_values": [6.8, 16.4, 16.4], "r²SCAN+rVV10": {"moments_and_shares": "within VASP's atomic spheres", "nearest_atoms_of_the_replaced_atom_Å": {"Mo": [2.52, 2.53, 2.53]}, "by_charge": {"0": {"no_atom_moved_in_this_functional": true, "nearest_atoms_Å": {"Mo": [2.83, 2.86, 2.88], "Se": [3.32, 3.33, 3.33, 3.33, 3.34, 3.34, 3.42, 3.43, 3.43]}, "guest_off_its_site_Å": 0.4, "largest_move_of_a_host_atom_Å": 0.07, "the_cell's_moment_μB": 1, "moment_on_the_guest_μB": 0.16, "highest_filled_orbital": {"eV": -0.17, "percent_on_the_guest": 4}, "lowest_empty_orbital": {"eV": 0.05, "percent_on_the_guest": 18}}, "-1": {"no_atom_moved_in_this_functional": true, "nearest_atoms_Å": {"Mo": [2.82, 2.83, 2.83], "Se": [3.32, 3.33, 3.33, 3.34, 3.34, 3.34, 3.46, 3.46, 3.47]}, "guest_off_its_site_Å": 0.35, "largest_move_of_a_host_atom_Å": 0.06, "the_cell's_moment_μB": 0, "highest_filled_orbital": {"eV": 0.08, "percent_on_the_guest": 16}, "lowest_empty_orbital": {"eV": 1.28, "percent_on_the_guest": 0}}}}, "HSE06": {"moments_and_shares": "Hirshfeld's and Voronoi's, in our DFT code", "nearest_atoms_of_the_replaced_atom_Å": {"Mo": [2.51, 2.51, 2.52]}, "by_charge": {"0": {"nearest_atoms_Å": {"Mo": [2.81, 2.85, 2.87], "Se": [3.31, 3.32, 3.32, 3.33, 3.34, 3.35, 3.46, 3.47, 3.48]}, "guest_off_its_site_Å": 0.39, "largest_move_of_a_host_atom_Å": 0.08, "the_cell's_moment_μB": 1, "moment_on_the_guest_μB": 0.15, "highest_filled_orbital": {"eV": -0.2, "percent_on_the_guest": 2}, "lowest_empty_orbital": {"eV": 0.41, "percent_on_the_guest": 18}}, "-1": {"nearest_atoms_Å": {"Mo": [2.79, 2.8, 2.8], "Se": [3.32, 3.33, 3.33, 3.34, 3.34, 3.34]}, "guest_off_its_site_Å": 0.32, "largest_move_of_a_host_atom_Å": 0.07, "the_cell's_moment_μB": 0, "highest_filled_orbital": {"eV": 0.04, "percent_on_the_guest": 9}, "lowest_empty_orbital": {"eV": 1.68, "percent_on_the_guest": 0}}}}, "DD-RSH-CAM": {"moments_and_shares": "Hirshfeld's and Voronoi's, in our DFT code", "nearest_atoms_of_the_replaced_atom_Å": {"Mo": [2.51, 2.52, 2.52]}, "by_charge": {"0": {"nearest_atoms_Å": {"Mo": [2.82, 2.86, 2.88], "Se": [3.31, 3.32, 3.33, 3.33, 3.34, 3.34, 3.46, 3.47, 3.47]}, "guest_off_its_site_Å": 0.4, "largest_move_of_a_host_atom_Å": 0.08, "the_cell's_moment_μB": 1, "moment_on_the_guest_μB": 0.13, "highest_filled_orbital": {"eV": -0.18, "percent_on_the_guest": 2}, "lowest_empty_orbital": {"eV": 0.42, "percent_on_the_guest": 18}}, "-1": {"no_atom_moved_in_this_functional": true, "nearest_atoms_Å": {"Mo": [2.81, 2.81, 2.82], "Se": [3.32, 3.33, 3.33, 3.34, 3.34, 3.34, 3.5, 3.5, 3.5]}, "guest_off_its_site_Å": 0.35, "largest_move_of_a_host_atom_Å": 0.06, "the_cell's_moment_μB": 0, "highest_filled_orbital": {"eV": 0.06, "percent_on_the_guest": 12}, "lowest_empty_orbital": {"eV": 1.67, "percent_on_the_guest": 0}}}}}, "structure": {"host": {"relaxed_in": "r²SCAN+rVV10", "relaxed_by": "our DFT code", "cell": {"a": 3.305, "c": 13.093}, "sites": [["Mo", "2c", "1/3", "2/3", 0.25], ["Se", "4f", "1/3", "2/3", 0.6234]], "starting_structure": "a calculated one from the Materials Project"}, "defect_in_r²SCAN+rVV10": {"supercell_vectors_Å": [[9.916, 0.0, 0.0], [4.958, 8.588, 0.0], [0.0, 0.0, 13.093]], "the_16_nearest_atoms_from_the_guest_by_charge_Å": {"0": [["Mo", -1.66, -0.95, 2.09], ["Mo", 1.7, -0.93, 2.11], ["Mo", 0.04, 1.95, 2.12], ["Se", 1.65, -2.85, 0.45], ["Se", -1.64, 2.86, 0.45], ["Se", -1.65, -2.86, 0.43], ["Se", -3.31, 0.0, 0.42], ["Se", 3.31, 0.01, 0.43], ["Se", 1.66, 2.86, 0.43], ["Se", -1.65, -0.95, -2.84], ["Se", 1.67, -0.95, -2.84], ["Se", 0.01, 1.92, -2.84], ["Se", 0.0, 0.01, 3.71], ["Mo", 0.0, -3.8, 2.09], ["Mo", -3.29, 1.9, 2.09], ["Mo", 3.31, 1.91, 2.09]], "-1": [["Mo", -1.67, -0.97, 2.05], ["Mo", 1.68, -0.97, 2.06], ["Mo", 0.0, 1.95, 2.06], ["Se", 3.3, -0.01, 0.39], ["Se", 1.65, 2.86, 0.39], ["Se", -3.31, 0.0, 0.38], ["Se", -1.66, -2.87, 0.39], ["Se", -1.67, 2.87, 0.4], ["Se", 1.65, -2.88, 0.4], ["Se", 1.66, -0.96, -2.88], ["Se", 0.0, 1.92, -2.89], ["Se", -1.66, -0.96, -2.88], ["Se", 0.0, 0.0, 3.65], ["Mo", 3.31, 1.91, 2.04], ["Mo", -3.32, 1.91, 2.04], ["Mo", 0.0, -3.83, 2.04]]}}}, "notes": {"on all the methods": ["Charges from +1 to −1 were calculated, in a supercell of 54 atoms whose images lie 9.9 Å apart. There, at one mean-value k-point, away from Γ, VASP relaxed 30 defect structures with PBEsol, and then, with r²SCAN+rVV10, the best at each charge that the defect held. A relaxation stops, often at its first step in the second functional, once it is predicted to gain under 4 meV more in the first or 8 meV in the second (16 after its first step), and that gain is counted. One that runs out of steps may have up to 50 meV left. The size correction (after Kumagai and Oba) uses a static permittivity of 6.8 to 16.4 by axis. That correction takes the crystal as uniform, and served for the search's comparisons of sites, structures and spins in PBEsol and r²SCAN+rVV10, and for relaxation energies. For the formation energies and levels it was then replaced, in each functional and supercell, by a like correction for a Gaussian charge in a stack of dielectric slabs, one for each layer, with 0.6 Å of vacuum between them and the same overall permittivities. That includes a dipole across the nearest gap between layers, whose size was matched to the far atoms' potentials. None of the tests against measurements used the slabs. Of the structures in PBEsol, 20 began from random distortions, at charges of +1, 0 and −1, and four of these came to no usable end. Where PBEsol left other forms near the best there, the lowest few were relaxed in r²SCAN+rVV10 too. That stage found no clearly lower state that is counted.", "Each layer's mean position in its plane was held, since in a supercell one defect can make whole layers slide, as it couldn't in a large crystal. Spin–orbit coupling is left out, and could move a level in the 6p shell of Bi by half an eV or more, though hardly one in its 6s shell.", "Only the nearest neighbours are listed, so longer bonds may be left out.", "Every value leaves out spin–orbit coupling, which in r²SCAN+rVV10 hardly changes the host's gap.", "The host was relaxed with its symmetry kept. On a coarser k-mesh that both codes took, VASP's gap with the supercell's PAW files differs from our DFT code's in HSE06 by −0.001 eV (−0.1%), and in DD-RSH-CAM by +0.014 eV (+1.0%).", "DD-RSH-CAM's share of exact exchange comes from the electronic permittivity in r²SCAN, and wasn't made self-consistent. Fitted to the screening in the random-phase approximation on r²SCAN's bands, its inverse range is 1.35 Å⁻¹.", "The search can still miss a lower structure. In 91 settled defects of a random sample, twelve further random starting structures at each charge that they held lowered the least energy at some Fermi level by over 0.1 eV in 11, in r²SCAN's first supercell. The median of those falls was 0.4 eV (17% of the gap), and the largest 1.9 eV. Counting unstable charges too, 27 of 424 states fell by over 0.1 eV. This record's values include no such further random structures.", "To scale any error here, 0.1 eV is 7.2% of this crystal's gap in HSE06. The tests and other runs of ours that the methods' notes cite mostly used earlier builds of the programs."], "on r²SCAN+rVV10": ["Aligned by the mean electrostatic potential, HSE06's valence-band top lies 0.24 eV below r²SCAN+rVV10's, and its conduction-band bottom 0.18 eV above r²SCAN+rVV10's, whose gap is 0.98 eV with the supercell's settings. Unless it is said below, a deep level stays put while those edges move, so its depth changes by that edge's shift.", "With r²SCAN+rVV10, VASP also relaxed the states that are stable or nearly so in a larger supercell, of 114 atoms whose images lie 14.4 Å apart, and corrected them likewise. That changed their energies by −0.02 eV at +1, +0.03 eV at 0 and +0.03 eV at −1. In that cell they and the perfect crystal were last relaxed with four k-points in place of one, which by itself changed their energies by up to 0.01 eV, except that a state with a trapped or a widely spread carrier kept one, and takes that change from a state without it. The results include those changes, while the structures and the relaxation that follows a capture are the first cell's. Any other charge takes the change of the nearest one that was repeated. Counting from the valence-band top, the first cell alone gave (0/−1) at 0.27 eV.", "No positive state was found to be stable in the gap (though the crossing (+1/0) lies only 0.22 eV inside the valence band).", "At a charge of −1, it has 3 Mo at 2.83 Å and 6 Se at 3.33 Å, where Se had 3 Mo at 2.53 Å and 6 Se at 3.31 Å, and lies 0.4 Å off the site. At a charge of 0, with one unpaired electron and 61% of the atoms' spin on two Mo and one Bi, it has 3 Mo at 2.83 to 2.88 Å and 9 Se at 3.32 to 3.43 Å, where Se had 3 Mo at 2.53 Å and 6 Se at 3.31 Å, and lies 0.4 Å off the site.", "At a charge of 0 the defect can capture an electron from the conduction-band bottom, which frees 1.12 eV. The atoms then move, by 1.1 amu^½ Å in mass-weighted distance, and give 0.06 eV to phonons, so the emission peaks at 1.07 eV. They relax too little within the cell for the phonons' energy to be told from noise, but by a classical estimate the band is 0.13 eV wide at half its height at 300 K. As it came, that energy is 22 meV, for a Huang–Rhys factor of 2.6, which is only for information. The two states' parabolas cross 5.0 eV up, which is the classical barrier to capture without light. Any error in HSE06's gap passes into these energies. With so little relaxation the barrier can't be told from noise either. In our tests of an earlier version of this method in GaN, emission peaks were 0.15 to 0.9 eV too low, or 4 to 26% of its gap.", "These further numbers aren't settled. At a charge of 0 the search for a trapped hole found one that is bound by 0.06 eV, but only 18% of it lies on its leading atom. The distortion that traps the hole costs 0.08 eV, so that its light would peak at 1.25 eV.", "At a charge of +1, where it isn't stable, the last carriers may be the band's own, which only so small a cell holds near the defect.", "The chemical potentials rest on energies at 0 K in r²SCAN+rVV10, by our DFT code, of the elements, the host and any competing phases, each relaxed within its symmetry and searched for lower magnetic states in small cells. Those phases were picked from lists of known and predicted crystals by earlier calculations and learned potentials' estimates, so one may have been missed. Unmeasured cells that seem to be only the host with a little of the guest weren't counted."], "on HSE06": ["Our DFT code then relaxed the perfect cell and three of the defect's structures in HSE06, on the same lattice but without dispersion forces. The perfect cell's atoms moved by up to 0.02 Å, which gained 0.16 eV, and the defect's structures were given the same moves beforehand. The valence-band top and the gap of 1.41 eV are HSE06's by our DFT code for the crystal's own cell, whose atoms were relaxed likewise, but on a k-mesh and with its symmetry kept. That widened the gap by 0.02 eV.", "At each structure's end our DFT code searched for a lower electronic state, with the net spin free. The atoms were held in that search, so it can miss a state that is lower only once they have moved. For the states that count it found none more than 0.03 eV lower.", "With r²SCAN+rVV10, VASP also relaxed the states that are stable or nearly so in a larger supercell, of 114 atoms whose images lie 14.4 Å apart, and corrected them likewise. That changed their energies by −0.02 eV at +1, +0.03 eV at 0 and +0.03 eV at −1. In that cell they and the perfect crystal were last relaxed with four k-points in place of one, which by itself changed their energies by up to 0.01 eV, except that a state with a trapped or a widely spread carrier kept one, and takes that change from a state without it. HSE06 wasn't run in that cell, and its energies at those charges are given the same changes. Any other charge takes the change of the nearest one that was repeated.", "As the Fermi level rises through the gap, the defect's charge goes from 0 to −1. (0/−1) lies 0.15 eV above the valence-band top and 1.26 eV below the conduction-band bottom. No positive state was found to be stable in the gap (though the crossing (+1/0) lies only 0.10 eV inside the valence band).", "Counting from the valence-band top, the study from r²SCAN+rVV10's energies, in HSE06's gap of 1.39 eV on r²SCAN's structure, has (0/−1) at 0.27 eV.", "At a charge of −1, it has 3 Mo at 2.79 Å and 6 Se at 3.33 Å, where Se had 3 Mo at 2.51 Å and 6 Se at 3.31 Å, and lies 0.3 Å off the site. At a charge of 0, with one unpaired electron and 49% of the atoms' spin on two Mo, it has 3 Mo at 2.81 to 2.87 Å and 6 Se at 3.31 to 3.35 Å, where Se had 3 Mo at 2.51 Å and 6 Se at 3.31 Å, and lies 0.4 Å off the site.", "The defect's own relaxation in HSE06 gained 0.03 eV at +1, 0.01 eV at 0 and 0.00 eV at −1."], "on DD-RSH-CAM": ["Our DFT code then relaxed the perfect cell and three of the defect's structures in DD-RSH-CAM, on the same lattice but without dispersion forces. The perfect cell's atoms moved by up to 0.02 Å, which gained 0.14 eV, and the defect's structures were given the same moves beforehand. The valence-band top and the gap of 1.38 eV are DD-RSH-CAM's by our DFT code for the crystal's own cell, whose atoms were relaxed likewise, but on a k-mesh and with its symmetry kept. That widened the gap by 0.02 eV. DD-RSH-CAM's share of exact exchange falls from 100% at short range to 8% at long range, which is the inverse of the crystal's electronic permittivity, and is half way between at 0.4 Å. Where a band edge is made of d levels whose shell isn't full, DD-RSH-CAM's gap can be far too wide: by 1 to 3 eV in the monoxides from MnO to NiO (Liu et al., 2020, J. Phys.: Condens. Matter 32, 015502). In our tests it is 0.7 eV too wide in TiO₂, whose shell is empty, and in LiCoO₂, whose cobalt has no moment, it is 6.5 eV where HSE06 gives 4.2.", "At each structure's end our DFT code searched for a lower electronic state, with the net spin free. The atoms were held in that search, so it can miss a state that is lower only once they have moved. For the states that count it found none more than 0.03 eV lower.", "With r²SCAN+rVV10, VASP also relaxed the states that are stable or nearly so in a larger supercell, of 114 atoms whose images lie 14.4 Å apart, and corrected them likewise. That changed their energies by −0.02 eV at +1, +0.03 eV at 0 and +0.03 eV at −1. In that cell they and the perfect crystal were last relaxed with four k-points in place of one, which by itself changed their energies by up to 0.01 eV, except that a state with a trapped or a widely spread carrier kept one, and takes that change from a state without it. DD-RSH-CAM wasn't run in that cell, and its energies at those charges are given the same changes. Any other charge takes the change of the nearest one that was repeated.", "As the Fermi level rises through the gap, the defect's charge goes from 0 to −1. (0/−1) lies 0.18 eV above the valence-band top and 1.21 eV below the conduction-band bottom. No positive state was found to be stable in the gap (though the crossing (+1/0) lies only 0.06 eV inside the valence band).", "Counting from the valence-band top, the study from r²SCAN+rVV10's energies, in HSE06's gap of 1.4 eV, has (0/−1) at 0.27 eV. That puts (0/−1) 1.12 eV below HSE06's conduction-band bottom.", "At a charge of −1, it has 3 Mo at 2.81 Å and 6 Se at 3.33 Å, where Se had 3 Mo at 2.51 Å and 6 Se at 3.31 Å, and lies 0.4 Å off the site. At a charge of 0, with one unpaired electron and 50% of the atoms' spin on two Mo, it has 3 Mo at 2.82 to 2.88 Å and 6 Se at 3.31 to 3.34 Å, where Se had 3 Mo at 2.51 Å and 6 Se at 3.31 Å, and lies 0.4 Å off the site.", "The defect's own relaxation in DD-RSH-CAM gained 0.02 eV at +1, 0.01 eV at 0 and 0.00 eV at −1.", "At a charge of 0 the defect can capture an electron from the conduction-band bottom, which frees 1.21 eV. The atoms then move, by 1.4 amu^½ Å in mass-weighted distance, and give 0.08 eV to phonons, so the emission peaks at 1.12 eV. They relax too little within the cell for the phonons' energy to be told from noise, but by a classical estimate the band is 0.15 eV wide at half its height at 300 K. As it came, that energy is 23 meV, for a Huang–Rhys factor of 3.6, which is only for information. The two states' parabolas cross 3.8 eV up, which is the classical barrier to capture without light. Any error in DD-RSH-CAM's gap passes into these energies. With so little relaxation the barrier can't be told from noise either. This hybrid's light, as it's calculated here, wasn't checked against measurement."]}, "run_times": ["HSE06 single point, with a search for lower states, in our DFT code (54 atoms): 351 s on 8 vCPUs (AMD EPYC).", "HSE06 relaxation, with a search for lower states, in our DFT code, 4 runs (54 atoms): 194 to 2,213 s each on 8 vCPUs (AMD EPYC, Intel Xeon).", "HSE06 band edges of the host in our DFT code (6 atoms): 7 s on 16 vCPUs (AMD EPYC).", "HSE06 relaxation of the host's own cell in our DFT code (6 atoms): 10 s on 8 vCPUs (AMD EPYC).", "HSE06 band edges of the host in our DFT code (6 atoms): 25 s on 8 vCPUs (Intel Xeon).", "DD-RSH-CAM single point, with a search for lower states, in our DFT code, 2 runs (54 atoms): 127 to 367 s each on 8 vCPUs (AMD EPYC).", "DD-RSH-CAM relaxation, with a search for lower states, in our DFT code, 4 runs (54 atoms): 278 to 1,797 s each on 8 vCPUs (AMD EPYC, Intel Xeon).", "DD-RSH-CAM band edges of the host in our DFT code (6 atoms): 7 s on 16 vCPUs (AMD EPYC).", "DD-RSH-CAM relaxation of the host's own cell in our DFT code (6 atoms): 13 s on 8 vCPUs (AMD EPYC).", "DD-RSH-CAM band edges of the host in our DFT code (6 atoms): 30 s on 8 vCPUs (Intel Xeon).", "HSE06 single point of a reference in our DFT code, 2 runs (2 to 3 atoms): 16 to 17 s each on 8 vCPUs (AMD EPYC).", "r²SCAN+rVV10 single point, with a search for lower states, in our DFT code, 3 runs (54 atoms): 124 to 199 s each on 8 vCPUs (AMD EPYC).", "r²SCAN+rVV10 single point of a reference in our DFT code, 2 runs (2 to 3 atoms): 3 to 14 s each on 8 vCPUs (AMD EPYC, Intel Xeon).", "G₀W₀ of the host in our DFT code (6 atoms): 16 s on 16 vCPUs (AMD EPYC).", "G₀W₀ of a doped supercell in our DFT code (54 atoms): 65 s on 16 vCPUs (AMD EPYC)."]}